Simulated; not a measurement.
{"formula": "BaSi2P2", "space_group": "P4_2mc", "property": "point defect", "of": {"defect": "P vacancy"}, "method": {"name": "HSE06 supercell at one k-point, with the atoms held where r²SCAN left them after a search in PBEsol, and corrected for its size", "program": "VASP 6.6.1, with our DFT code for the band gap and the permittivities, and pydefect 0.10.1 for the correction"}, "notes": ["Charges from +3 to −1 were calculated, in a supercell of 60 atoms whose images lie 10.6 Å apart. There, at one mean-value k-point, away from Γ, VASP relaxed 15 defect structures with PBEsol, and then, with r²SCAN, the best at each charge that the defect held. A relaxation stops, often at its first step in the second functional, once it is predicted to gain under 4 meV more in the first or 8 meV in the second, and that gain is counted. One that runs out of steps may have up to 50 meV left. The size correction (after Kumagai and Oba) uses a static permittivity of 14.7 to 16.7 by axis."], "values": {"host_band_gap_eV": 1.34, "stable_charges": [1, 0, -1], "transition_levels": [{"charges": "+1/0", "above_valence_band_eV": 0.6, "below_conduction_band_eV": 0.74}, {"charges": "0/-1", "above_valence_band_eV": 0.85, "below_conduction_band_eV": 0.49}]}, "structure": {"cell": {"a": 7.509, "c": 8.347}, "sites": [["Ba", "2a", 0, 0, 0], ["Ba", "2c", 0, 0.5, 0.0302], ["Si", "4e", 0.1671, 0.5, 0.6136], ["Si", "4e", 0.3347, 0.5, 0.3704], ["P", "8f", 0.2382, 0.257, 0.7578]], "relaxed_in": "r²SCAN", "starting_structure": "a guess, made by putting other elements into another crystal's structure, and relaxing or resizing it with learned potentials"}, "ground_state": {"method": "r²SCAN", "program": "our DFT code", "energy_above_hull_meV_per_atom": 0, "magnetic_order": "none"}, "notes_on_the_results": {"notes": ["VASP then ran HSE06 on five of the defect's structures and on the perfect cell, with the atoms held. Those are the states that were stable in r²SCAN or might become so, and the hybrid hasn't tested any other charge. The valence-band top is the perfect cell's highest level, moved by r²SCAN's step from its k-point to the true top, and the gap of 1.3 eV is HSE06's by our DFT code.", "As the Fermi level rises through the gap, the defect's charge goes from +1 to 0, then −1. (+1/0) lies 0.60 eV above the valence-band top and 0.74 eV below the conduction-band bottom. (0/−1) lies 0.85 eV above the valence-band top and 0.49 eV below the conduction-band bottom.", "Counting from the valence-band top, the study from r²SCAN's energies, in the same gap, has (+1/0) at 0.57 eV; (0/−1) at 0.86 eV.", "At a charge of +1, its 2 nearest Si (at first 2.25 Å away) move about 0.2 Å inwards. At a charge of 0, with one unpaired electron and 52% of the atoms' spin on two Si, its 2 nearest Si (at first 2.25 Å away) move about 0.1 Å inwards. At a charge of −1, its 2 nearest Si (at first 2.25 Å away) move about 0.1 Å inwards.", "The remaining notes are on the crystal's structure and ground state.", "At its size, the gap in r²SCAN is typically 20 to 40% too narrow, by our tests, and can be under half the real one."], "on_the_method": {"known_error": "This sort of defect wasn't checked systematically, but donors' levels deeper than 0.1 eV were 0.3 eV from measured ones on average, and anion vacancies' 0.5 eV."}}, "run_times": {"this_property": ["Our DFT code, r²SCAN single point (20 atoms, 3×3×3 k-mesh): 17 s on 4 vCPUs (Intel Xeon).", "Our DFT code, HSE06 single point with band energies (20 atoms, 32 k-points, bands at 2 k-points): 4.5 min on 16 vCPUs (Intel Xeon).", "Our DFT code, r²SCAN single point with band energies (20 atoms, 54 k-points, bands at 4 k-points): 25 s on 4 vCPUs (Intel Xeon).", "Our DFT code, r²SCAN DFPT Γ-point phonons, permittivity and Born charges with their ground state (20 atoms, 48 k-points, further k-points of its own for the field's response): 1.7 min on 16 vCPUs (AMD EPYC).", "pydefect, finite-size charge corrections, 25 runs: 1 to 4 s each on 4 vCPUs, summing to 65 s.", "Its runs, timed or not, include those on the perfect crystal, and the semilocal search for the defect's structures."]}}